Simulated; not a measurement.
{"formula": "Na5MnI8", "space_group": "Cmmm", "property": "effective masses", "method": {"name": "r²SCAN+U+rVV10 without spin–orbit coupling or phonons, as the bare bands' conductivity masses, averaged over each edge's carriers at 300 K", "program": "The DFT code and BoltzTraP2 26.3.1"}, "notes": ["A carrier's mass is the harmonic mean over directions.", "The distance to the next band is the least at one k-point, among the states within 0.1 eV of the edge.", "A density-of-states mass is that of one band with both spins which would hold as many carriers.", "The moments are held in their order, which a real crystal may have lost at 300 K. Another order, even of nearly the same energy, can halve or double a heavy mass.", "These masses can depend strongly on the U, and with the same U two codes differed by a quarter in one of our tests. Real carriers in such a crystal may hop as small polarons, which are left out.", "Coordinates of k are in the reciprocal axes of the conventional cell.", "The remaining notes are on the crystal's structure and ground state.", "In our tests on five chlorides and bromides, the gap in r²SCAN with a U was up to 1.5 eV too narrow.", "With spin–orbit coupling a gap in r²SCAN+U+rVV10 is usually too narrow, so it needn't be nearer the real one than the gap without.", "r²SCAN+U+rVV10 can choose the wrong magnetic order, or give one to a crystal that really has none."], "caution": "Some of these results are doubtful; see the notes after them.", "values": {"electron_mass_mₑ": 5.0, "electron_masses_by_direction_mₑ": {"along a": 2.7, "along c": 5.4, "along b": 24}, "electron_density_of_states_mass_mₑ": 4.3, "effective_density_of_conduction_states_at_300_K_per_cm3": 2.3e+20, "conduction_bottom_at": "zone-boundary point k = (0.5, 0.5, 0.5)", "distance_to_the_next_conduction_band_of_its_spin_eV": 4.25, "distance_to_the_conduction_bottom_of_the_other_spin_eV": 3.01, "hole_mass_mₑ": 7.5, "hole_masses_by_direction_mₑ": {"along b": 3.6, "along a": 11, "along c": 31}, "hole_density_of_states_mass_mₑ": 5.9, "effective_density_of_valence_states_at_300_K_per_cm3": 3.6e+20, "valence_top_at": "Γ", "distance_to_the_next_valence_band_of_its_spin_eV": 0.13, "distance_to_the_valence_top_of_the_other_spin_eV": 0.18}, "structure": {"cell": {"a": 8.807, "b": 12.659, "c": 8.865}, "sites": [["Na", "2a", 0, 0, 0], ["Na", "8m", 0.25, 0.25, 0.2482], ["Mn", "2d", 0, 0, 0.5], ["I", "4i", 0, 0.2612, 0], ["I", "4j", 0, 0.2377, 0.5], ["I", "8o", 0.227, 0, 0.2798]], "relaxed_in": "r²SCAN+U+rVV10 (U = 1.7 eV on Mn)", "starting_structure": "a calculated one, made by putting other elements into a structure from the Materials Project or the Crystallography Open Database and relaxing it with the learned potential PET-OMat"}, "ground_state": {"method": "r²SCAN+U+rVV10", "program": "dft", "energy_above_hull_meV_per_atom": 60, "magnetic_order": "ferromagnetic", "kind_of_order_is_decided_in_this_method": false}, "notes_on_the_results": {"notes": ["Spin–orbit coupling, which is left out, takes much of r²SCAN+U+rVV10's gap, so the real masses may be far from these, and even several times lighter.", "The gap of these bands, 0.11 eV, is well under HSE06's, 0.57, so their edges may be other states than the real ones, or have other shapes.", "The real crystal may be a metal, without these band edges.", "The remaining notes are on the crystal's structure and ground state.", "The magnetic order is undecided, since the lowest states are too close to rank with confidence."], "on_the_method": {"known_error": "We have no test on magnets or on bands as narrow as its electrons' and holes', whose masses depend strongly on the functional and the U, and whose real carriers often hop as small polarons."}}, "run_times": {"this_property": ["r²SCAN+U+rVV10 single point with band energies, 6 runs (14 atoms, 72 k-points, spin-polarised): from 7 s (bands at 1 k-point) to 56 s (bands at 182 k-points) on 16 vCPUs, summing to 3.5 min.", "BoltzTraP2, band interpolation and Boltzmann transport (14 atoms, 14 bands, 266 irreducible k-points): 4 s on 4 vCPUs (Intel Xeon).", "Together these used 57 vCPU-minutes."]}}